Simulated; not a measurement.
{"formula": "RbPdH3", "space_group": "P6_3/mmc", "property": "orbital make-up of the electronic states", "method": {"name": "r²SCAN, with Löwdin's projections of the states", "program": "our DFT code", "known_error": "In our tests on 61 crystals, our DFT code and VASP agreed within 0.05 eV on a centre and 1 point on a share nine times in ten, but another choice of orbitals often changes a share by 10 to 60% of itself, and typically moves a centre by 0.1 eV, or by 0.3 for an early metal's d and 0.7 for a metal's p."}, "notes": ["Our DFT code projects the states on free atoms' orbitals, made orthogonal by Löwdin's method, and our own script averages over energy, so counts and shares are approximate.", "A shell's centre is the mean energy of the middle 80% of its filled states, over all its element's atoms, and its marks are the means around their 10% and 90% points. Its count includes its share of the bonds, so a formally empty shell has one too.", "Energies are from the Fermi level, and states are counted down to −12 eV, or −17 for Rb 4p. A shell may have gaps between its marks, so its centre is a mean and needn't be a level. Weight in a distant band can pull a mark far out, and the centre too.", "Densities of states are of both spins, and are converged to about 5%, except beside narrow peaks and in dips. Those at the Fermi level are averaged over about 0.1 eV, so beside a steep edge they take in its tail.", "The empty d shell of Rb isn't projected on, though those of Ca, Sr and Ba are. So the other atoms' figures take in part of that weight, and can read up to about a fifth higher than they would beside one of those three.", "The rest of the states lies in shells that aren't named, such as most elements' outer s, or in no orbital, as between the atoms. Most metals' empty p shells aren't projected on, so their neighbours' counts and shares take in part of that weight.", "These states are calculated without spin–orbit coupling, which would split Rb 4p."], "values": {"filled_shells": {"Rb 4p": {"electrons_per_atom": 6.0, "centre_eV": -12.47, "lower_mark_eV": -12.6, "upper_mark_eV": -12.4}, "Pd 4d": {"electrons_per_atom": 9.2, "centre_eV": -3.92, "lower_mark_eV": -6.9, "upper_mark_eV": -2.2}, "H 1s": {"electrons_per_atom": 1.2, "centre_eV": -5.26, "lower_mark_eV": -7.8, "upper_mark_eV": -1.4}}, "states_at_the_fermi_level_per_eV_per_atom": 0.091, "mean_states_per_eV_per_atom_in_ranges_from_the_fermi_level": {"−1.5 to 0 eV": 0.13, "−0.3 to 0 eV": 0.12, "0 to 0.3 eV": 0.091, "0 to 1.5 eV": 0.15}, "shares_at_the_fermi_level_percent": {"H 1s": 50, "Pd 4d": 31, "the rest": 19}, "states_at_the_fermi_level_per_eV_per_atom_of_its_element": {"Pd 4d": 0.14, "H 1s": 0.075}}, "structure": {"cell": {"a": 5.976, "c": 5.25}, "sites": [["Rb", "2c", "1/3", "2/3", 0.25], ["Pd", "2a", 0, 0, 0], ["H", "6h", 0.8807, 0.7614, 0.25]], "relaxed_in": "r²SCAN", "starting_structure": "a calculated one, made by putting other elements into a structure from the Materials Project or the Crystallography Open Database and relaxing it with the learned potential PET-OMat"}, "ground_state": {"method": "r²SCAN", "program": "our DFT code", "energy_above_hull_meV_per_atom": 36, "magnetic_order": "none"}, "notes_on_the_results": {"notes": ["Within 1.5 eV of the Fermi level the density of states, per eV and atom and averaged over about 0.1 eV, is highest (0.26) at the upper end of that range. Within 1.5 eV of the Fermi level it is lowest (0.083) at +0.20 eV."]}, "run_times": {"this_property": ["Our DFT code, r²SCAN single point with density of states (10 atoms, 7×7×7 k-mesh, 13×13×13 k-mesh for the density of states): 9 s on 16 vCPUs (Intel Xeon)."]}}